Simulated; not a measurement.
{"material": "amorphous In₀.₇Si₀.₃O₁N₀.₄₃ on Ge", "family": "amorphous insulators on silicon, germanium and other cubic channels", "design": {"channel": "Ge", "host": "In", "guest": "Si", "share": 0.3, "nitrogen": 0.3}, "what": "one periodic stack of amorphous In₀.₇Si₀.₃O₁N₀.₄₃ and Ge(001), with two interfaces", "formula": "In42Ge88N30O70Si18", "method": "A stack is periodic, with two abrupt interfaces on Ge(001), and has no native oxide, interlayer, hydrogen or fixed charge. The insulator has just enough extra anions to take the electrons of the faces' cut bonds. The insulator was melted and quenched between the faces by the learned potential PET-MAD, with every mass set to 25 u, under restraints that keep the channel whole, its back bonds free of anions, the anions apart and the film unpolarised. Then r²SCAN relaxed it for up to about eight steps at one k-point, with the channel's inner planes held, and lined up the two sides by the potentials at their atoms. The insulator's edges are medians over 5 cells of the glass alone, which PET-MAD quenched and r²SCAN relaxed. They are from PBE0 with 1/ε∞ of exact exchange, in one snapshot of PET-MAD's zero-point and 300 K vibrations. The channel's edges are HSE06's at r²SCAN's lattice, with the valence edge raised as spin–orbit coupling raises r²SCAN's. The code is our DFT code, but for the channel's lattice and spin–orbit shift and the glass's ε∞, which are VASP's.", "check_against_measurements": {"summary": "This method failed its check, against internal photoemission from one group on 12 channels and photoemission from seven groups on silicon. Between channels, a change in the insulator's conduction edge over the channel's valence edge was 0.68 eV off (root mean square), where 0.5 was allowed and predicting no change gives 0.70. A change of insulator was 0.69 eV off for electrons, against 0.64, and 0.87 for holes, against 0.92. Without silica, both were about twice as far off as predicting no change. Against internal photoemission, the conduction edges of insulators other than silica lay 0.5 eV too low on silicon, on average, and 0.5 eV too high on germanium. Barriers for holes were 0.7 eV too high on average, and Al₂O₃'s and HfO₂'s on silicon 0.9 to 2.3 eV too high. Nine of the alloy channels weren't compared, SiGe among them. The channel's gap, which the barrier for electrons subtracts, is unchecked, as are the density, the permittivity and the bonds.", "properties": {}}, "caveats": ["The potential feels no long-range field, and it sets where the ions near the interface end up, and so the interface's dipole. Melting eight pairs again in r²SCAN moved their mean barriers by up to 0.7 eV, and the standard errors leave that out.", "A stack has a gap if r²SCAN gives it over 0.3 eV at its one k-point. The others are averaged in, and the mean is unsound if they are the majority.", "By our own rule, a cell is partly crystallised if its cations' strongest Bragg peak is over half a perfect crystal's. Glassy ones have 0.15 to 0.4 of it, and some lie between.", "The hybrid's gaps of these glasses can miss those of real films by about 2 eV either way. Silica's is 9.9 eV against a measured 8.9 (Afanas'ev and Stesmans, 2000)."], "this_stack": {"electron_barrier_ev": null, "hole_barrier_ev": null, "r2scan_gap_at_one_k_point_ev": 0.2}, "mean_of_all_stacks": {"electron_barrier_ev": null, "hole_barrier_ev": null, "percent_with_a_gap": 40.0}, "partly_crystallised": false, "strongest_bragg_peak_of_the_cations": 0.247, "mean_atom_of_the_channel_faces": {"bonds_to_insulator_anions": 2.0, "bonds_to_insulator_cations": 0.125, "bonds_along_the_face": 0.0, "share_with_under_four_bonds": 0.0}, "largest_force_left_ev_angstrom": 0.129, "quench_ps": 13.8, "structure_from_learned_potential": {"lattice_angstrom": [[11.361, 0.0, 0.0], [0.0, 11.361, 0.0], [0.0, 0.0, 33.619]], "sites_fractional": [["Ge", 0.9947, 0.9535, 0.4293], ["Ge", 0.263, 0.2533, 0.4239], ["Ge", 0.0315, 0.5122, 0.4231], ["Ge", 0.2566, 0.7208, 0.4256], ["Ge", 0.5156, 0.025, 0.4233], ["Ge", 0.7424, 0.2048, 0.4276], ["Ge", 0.4939, 0.4764, 0.4156], ["Ge", 0.7573, 0.7572, 0.4196], ["Ge", 0.1284, 0.368, 0.3805], ["Ge", 0.3747, 0.1216, 0.3796], ["Ge", 0.1355, 0.8598, 0.3834], ["Ge", 0.3782, 0.6177, 0.377], ["Ge", 0.6441, 0.3584, 0.3825], ["Ge", 0.8862, 0.106, 0.3845], ["Ge", 0.621, 0.8784, 0.3802], ["Ge", 0.8817, 0.6198, 0.3816], ["Ge", 0.9971, 0.2444, 0.3405], ["Ge", 0.2472, 0.9957, 0.3397], ["Ge", 0.0026, 0.7481, 0.3389], ["Ge", 0.2481, 0.4956, 0.3371], ["Ge", 0.5026, 0.2505, 0.3389], ["Ge", 0.7518, 0.9993, 0.3388], ["Ge", 0.5001, 0.751, 0.3381], ["Ge", 0.7525, 0.4975, 0.3397], ["Ge", 0.125, 0.125, 0.2957], ["Ge", 0.375, 0.375, 0.2957], ["Ge", 0.125, 0.625, 0.2957], ["Ge", 0.375, 0.875, 0.2957], ["Ge", 0.625, 0.125, 0.2957], ["Ge", 0.875, 0.375, 0.2957], ["Ge", 0.625, 0.625, 0.2957], ["Ge", 0.875, 0.875, 0.2957], ["Ge", 0.0, 0.0, 0.2534], ["Ge", 0.25, 0.25, 0.2534], ["Ge", 0.0, 0.5, 0.2534], ["Ge", 0.25, 0.75, 0.2534], ["Ge", 0.5, 0.0, 0.2534], ["Ge", 0.75, 0.25, 0.2534], ["Ge", 0.5, 0.5, 0.2534], ["Ge", 0.75, 0.75, 0.2534], ["Ge", 0.125, 0.375, 0.2112], ["Ge", 0.375, 0.125, 0.2112], ["Ge", 0.125, 0.875, 0.2112], ["Ge", 0.375, 0.625, 0.2112], ["Ge", 0.625, 0.375, 0.2112], ["Ge", 0.875, 0.125, 0.2112], ["Ge", 0.625, 0.875, 0.2112], ["Ge", 0.875, 0.625, 0.2112], ["Ge", 0.0, 0.25, 0.169], ["Ge", 0.25, 0.0, 0.169], ["Ge", 0.0, 0.75, 0.169], ["Ge", 0.25, 0.5, 0.169], ["Ge", 0.5, 0.25, 0.169], ["Ge", 0.75, 0.0, 0.169], ["Ge", 0.5, 0.75, 0.169], ["Ge", 0.75, 0.5, 0.169], ["Ge", 0.125, 0.125, 0.1267], ["Ge", 0.375, 0.375, 0.1267], ["Ge", 0.125, 0.625, 0.1267], ["Ge", 0.375, 0.875, 0.1267], ["Ge", 0.625, 0.125, 0.1267], ["Ge", 0.875, 0.375, 0.1267], ["Ge", 0.625, 0.625, 0.1267], ["Ge", 0.875, 0.875, 0.1267], ["Ge", 0.0041, 0.0022, 0.0817], ["Ge", 0.2609, 0.2412, 0.0839], ["Ge", 0.9921, 0.5071, 0.0846], ["Ge", 0.2499, 0.7529, 0.0839], ["Ge", 0.5048, 0.9996, 0.0841], ["Ge", 0.7471, 0.2588, 0.0827], ["Ge", 0.5031, 0.4966, 0.0829], ["Ge", 0.7498, 0.7504, 0.084], ["Ge", 0.1416, 0.389, 0.0515], ["Ge", 0.3978, 0.1255, 0.038], ["Ge", 0.1348, 0.8778, 0.0381], ["Ge", 0.3894, 0.6368, 0.0433], ["Ge", 0.6247, 0.3816, 0.0354], ["Ge", 0.88, 0.1391, 0.0419], ["Ge", 0.6293, 0.8752, 0.0412], ["Ge", 0.8641, 0.6308, 0.0384], ["Ge", 0.0192, 0.2785, 0.0069], ["Ge", 0.3094, 0.9608, 0.9987], ["Ge", 0.0135, 0.737, 0.9982], ["Ge", 0.2418, 0.5295, 0.0069], ["Ge", 0.541, 0.2276, 0.989], ["Ge", 0.7465, 0.0167, 0.0018], ["Ge", 0.5033, 0.7583, 0.9961], ["Ge", 0.713, 0.5403, 0.9888], ["N", 0.0803, 0.652, 0.8367], ["O", 0.0167, 0.2973, 0.8703], ["O", 0.6876, 0.1306, 0.7384], ["In", 0.0991, 0.3285, 0.5165], ["O", 0.3768, 0.3699, 0.4271], ["In", 0.3327, 0.0874, 0.5071], ["O", 0.8254, 0.7507, 0.8825], ["O", 0.8208, 0.2494, 0.4702], ["O", 0.2712, 0.0367, 0.9522], ["In", 0.4476, 0.6, 0.847], ["In", 0.6332, 0.4935, 0.6214], ["O", 0.8924, 0.128, 0.7068], ["N", 0.1702, 0.1127, 0.8571], ["In", 0.8886, 0.4852, 0.6636], ["O", 0.575, 0.131, 0.6638], ["In", 0.8488, 0.9312, 0.7049], ["O", 0.6368, 0.6154, 0.843], ["N", 0.2514, 0.2408, 0.4792], ["O", 0.0721, 0.9714, 0.4736], ["O", 0.45, 0.9861, 0.4693], ["O", 0.1286, 0.6312, 0.4426], ["O", 0.3318, 0.2221, 0.7932], ["O", 0.9896, 0.1871, 0.52], ["Si", 0.8225, 0.1848, 0.7456], ["O", 0.9744, 0.7809, 0.9509], ["O", 0.9228, 0.6766, 0.7718], ["N", 0.653, 0.1211, 0.9725], ["O", 0.489, 0.4883, 0.8933], ["Si", 0.8515, 0.1791, 0.512], ["In", 0.6934, 0.6345, 0.9037], ["In", 0.3219, 0.8759, 0.9102], ["O", 0.4617, 0.1215, 0.7307], ["O", 0.8713, 0.8582, 0.4439], ["Si", 0.3128, 0.7728, 0.5164], ["N", 0.3206, 0.6185, 0.7983], ["In", 0.0425, 0.1973, 0.6797], ["In", 0.462, 0.2539, 0.5878], ["N", 0.2392, 0.4789, 0.9545], ["N", 0.1865, 0.9357, 0.7877], ["O", 0.9581, 0.0157, 0.8586], ["O", 0.008, 0.3824, 0.965], ["N", 0.6828, 0.6372, 0.5872], ["In", 0.4369, 0.5386, 0.7554], ["N", 0.3353, 0.1496, 0.6198], ["O", 0.9239, 0.7067, 0.5262], ["In", 0.0838, 0.4421, 0.6075], ["Si", 0.4839, 0.8914, 0.845], ["O", 0.8954, 0.9601, 0.6448], ["N", 0.4914, 0.2883, 0.9438], ["N", 0.7528, 0.498, 0.9389], ["N", 0.7533, 0.3423, 0.8612], ["Si", 0.3956, 0.7599, 0.6779], ["Si", 0.6836, 0.4091, 0.7229], ["O", 0.2672, 0.6917, 0.6799], ["Si", 0.9788, 0.5887, 0.8055], ["In", 0.7285, 0.7459, 0.8105], ["O", 0.1247, 0.1683, 0.9921], ["In", 0.3181, 0.2377, 0.7304], ["In", 0.3545, 0.5164, 0.667], ["Si", 0.9616, 0.7298, 0.7288], ["O", 0.4159, 0.9965, 0.8699], ["N", 0.2593, 0.3539, 0.8563], ["N", 0.4247, 0.7008, 0.5429], ["In", 0.1107, 0.9293, 0.5314], ["O", 0.4554, 0.4195, 0.8086], ["N", 0.1479, 0.8683, 0.8816], ["O", 0.629, 0.7785, 0.76], ["O", 0.6739, 0.929, 0.6918], ["In", 0.2264, 0.7788, 0.8221], ["O", 0.4416, 0.3898, 0.5471], ["In", 0.6652, 0.6631, 0.7122], ["In", 0.1975, 0.9336, 0.7228], ["O", 0.0058, 0.9156, 0.579], ["Si", 0.1541, 0.2515, 0.8732], ["Si", 0.0243, 0.9601, 0.6234], ["N", 0.699, 0.706, 0.4653], ["O", 0.7757, 0.2514, 0.5458], ["O", 0.8171, 0.9925, 0.9532], ["In", 0.7157, 0.0332, 0.636], ["Si", 0.7644, 0.1192, 0.9354], ["O", 0.0543, 0.6394, 0.7081], ["Si", 0.0878, 0.0072, 0.8805], ["O", 0.1957, 0.0875, 0.5536], ["O", 0.0131, 0.4542, 0.4712], ["O", 0.4845, 0.1387, 0.5375], ["In", 0.8657, 0.1976, 0.8443], ["N", 0.6257, 0.1162, 0.4474], ["Si", 0.0903, 0.5012, 0.9535], ["In", 0.1162, 0.699, 0.6451], ["O", 0.4614, 0.9399, 0.7988], ["N", 0.979, 0.5982, 0.6238], ["N", 0.7151, 0.4936, 0.6816], ["In", 0.1234, 0.4717, 0.7231], ["In", 0.3533, 0.3843, 0.9211], ["O", 0.5761, 0.3174, 0.7117], ["In", 0.5968, 0.3192, 0.894], ["In", 0.861, 0.6021, 0.5743], ["In", 0.1971, 0.5039, 0.8263], ["O", 0.7373, 0.0937, 0.8878], ["O", 0.8392, 0.7324, 0.703], ["O", 0.0238, 0.5371, 0.9126], ["O", 0.0561, 0.4833, 0.7818], ["In", 0.7984, 0.8218, 0.5049], ["O", 0.8635, 0.5459, 0.8282], ["O", 0.8001, 0.0426, 0.5119], ["N", 0.3958, 0.7748, 0.8607], ["N", 0.6391, 0.5082, 0.7583], ["O", 0.0888, 0.0977, 0.6252], ["O", 0.6076, 0.6655, 0.9677], ["O", 0.4321, 0.7937, 0.6321], ["In", 0.6108, 0.041, 0.5086], ["O", 0.8312, 0.407, 0.6052], ["O", 0.1636, 0.2908, 0.5844], ["N", 0.8953, 0.1428, 0.7864], ["O", 0.1754, 0.74, 0.5291], ["O", 0.0582, 0.0578, 0.9255], ["O", 0.4711, 0.2373, 0.8572], ["N", 0.0068, 0.8751, 0.7321], ["In", 0.3719, 0.391, 0.4918], ["N", 0.48, 0.6473, 0.6987], ["In", 0.7055, 0.4549, 0.8143], ["In", 0.5312, 0.9243, 0.7401], ["O", 0.1946, 0.2451, 0.9216], ["In", 0.9922, 0.9757, 0.7908], ["N", 0.3483, 0.7396, 0.4682], ["O", 0.3007, 0.9131, 0.5256], ["O", 0.4525, 0.4589, 0.6207], ["In", 0.5642, 0.782, 0.5827], ["O", 0.6311, 0.8633, 0.527], ["O", 0.5037, 0.5099, 0.4674], ["Si", 0.5786, 0.1739, 0.7095], ["N", 0.3947, 0.849, 0.9695], ["N", 0.0443, 0.3802, 0.6733], ["O", 0.1819, 0.1246, 0.713], ["O", 0.6219, 0.863, 0.8531], ["O", 0.8435, 0.2339, 0.9376], ["O", 0.8171, 0.1749, 0.6198], ["N", 0.3811, 0.9001, 0.6996], ["In", 0.0154, 0.7237, 0.8936], ["In", 0.8857, 0.3944, 0.9098], ["O", 0.2332, 0.5522, 0.6165], ["O", 0.6302, 0.3099, 0.603], ["O", 0.5802, 0.9597, 0.6047], ["In", 0.431, 0.9994, 0.6422], ["In", 0.3568, 0.5407, 0.569], ["Si", 0.7686, 0.2813, 0.593], ["In", 0.7926, 0.9274, 0.8708], ["Si", 0.2021, 0.1554, 0.5959], ["In", 0.3053, 0.0522, 0.8192], ["O", 0.2303, 0.4826, 0.5195], ["O", 0.7978, 0.3289, 0.7391], ["O", 0.8358, 0.8872, 0.8101], ["O", 0.1181, 0.8818, 0.6493], ["In", 0.0749, 0.5987, 0.5089], ["N", 0.3063, 0.4232, 0.7204], ["Si", 0.3873, 0.3088, 0.8283], ["N", 0.0986, 0.6018, 0.9918], ["In", 0.5295, 0.6915, 0.4867], ["Si", 0.1607, 0.1285, 0.9482], ["O", 0.009, 0.4722, 0.5504]]}, "structure_after_r2scan": {"lattice_angstrom": [[11.361, 0.0, 0.0], [0.0, 11.361, 0.0], [0.0, 0.0, 33.619]], "sites_fractional": [["Ge", 0.9863, 0.9552, 0.4283], ["Ge", 0.2561, 0.2565, 0.4226], ["Ge", 0.0253, 0.515, 0.4213], ["Ge", 0.2489, 0.7215, 0.4244], ["Ge", 0.5079, 0.0246, 0.4219], ["Ge", 0.7331, 0.2072, 0.4279], ["Ge", 0.4871, 0.4771, 0.4165], ["Ge", 0.7493, 0.7583, 0.4193], ["Ge", 0.124, 0.3707, 0.3797], ["Ge", 0.3694, 0.1235, 0.3792], ["Ge", 0.13, 0.8623, 0.3835], ["Ge", 0.3751, 0.619, 0.3773], ["Ge", 0.6387, 0.3614, 0.3835], ["Ge", 0.8799, 0.1105, 0.3856], ["Ge", 0.6174, 0.8792, 0.3798], ["Ge", 0.8751, 0.6226, 0.3816], ["Ge", 0.9945, 0.2436, 0.3397], ["Ge", 0.2449, 0.9951, 0.3388], ["Ge", 0.0005, 0.7473, 0.3386], ["Ge", 0.2481, 0.4953, 0.3366], ["Ge", 0.5007, 0.2509, 0.3387], ["Ge", 0.7506, 0.9994, 0.3386], ["Ge", 0.4991, 0.7504, 0.3374], ["Ge", 0.7502, 0.4967, 0.3392], ["Ge", 0.125, 0.125, 0.2957], ["Ge", 0.375, 0.375, 0.2957], ["Ge", 0.125, 0.625, 0.2957], ["Ge", 0.375, 0.875, 0.2957], ["Ge", 0.625, 0.125, 0.2957], ["Ge", 0.875, 0.375, 0.2957], ["Ge", 0.625, 0.625, 0.2957], ["Ge", 0.875, 0.875, 0.2957], ["Ge", 0.0, 0.0, 0.2534], ["Ge", 0.25, 0.25, 0.2534], ["Ge", 0.0, 0.5, 0.2534], ["Ge", 0.25, 0.75, 0.2534], ["Ge", 0.5, 0.0, 0.2534], ["Ge", 0.75, 0.25, 0.2534], ["Ge", 0.5, 0.5, 0.2534], ["Ge", 0.75, 0.75, 0.2534], ["Ge", 0.125, 0.375, 0.2112], ["Ge", 0.375, 0.125, 0.2112], ["Ge", 0.125, 0.875, 0.2112], ["Ge", 0.375, 0.625, 0.2112], ["Ge", 0.625, 0.375, 0.2112], ["Ge", 0.875, 0.125, 0.2112], ["Ge", 0.625, 0.875, 0.2112], ["Ge", 0.875, 0.625, 0.2112], ["Ge", 0.0, 0.25, 0.169], ["Ge", 0.25, 0.0, 0.169], ["Ge", 0.0, 0.75, 0.169], ["Ge", 0.25, 0.5, 0.169], ["Ge", 0.5, 0.25, 0.169], ["Ge", 0.75, 0.0, 0.169], ["Ge", 0.5, 0.75, 0.169], ["Ge", 0.75, 0.5, 0.169], ["Ge", 0.125, 0.125, 0.1267], ["Ge", 0.375, 0.375, 0.1267], ["Ge", 0.125, 0.625, 0.1267], ["Ge", 0.375, 0.875, 0.1267], ["Ge", 0.625, 0.125, 0.1267], ["Ge", 0.875, 0.375, 0.1267], ["Ge", 0.625, 0.625, 0.1267], ["Ge", 0.875, 0.875, 0.1267], ["Ge", 0.004, 0.0024, 0.0823], ["Ge", 0.2574, 0.2428, 0.0841], ["Ge", 0.9894, 0.5091, 0.085], ["Ge", 0.2464, 0.7544, 0.0841], ["Ge", 0.5004, 0.004, 0.0838], ["Ge", 0.744, 0.2599, 0.0826], ["Ge", 0.4998, 0.498, 0.0832], ["Ge", 0.7458, 0.7524, 0.0845], ["Ge", 0.1362, 0.3891, 0.0515], ["Ge", 0.3899, 0.1272, 0.0363], ["Ge", 0.129, 0.8758, 0.0373], ["Ge", 0.3804, 0.6337, 0.0436], ["Ge", 0.617, 0.3826, 0.0347], ["Ge", 0.8774, 0.1378, 0.0428], ["Ge", 0.6208, 0.8747, 0.0419], ["Ge", 0.8605, 0.6337, 0.0389], ["Ge", 0.0142, 0.277, 0.0079], ["Ge", 0.3023, 0.9589, 0.9987], ["Ge", 0.0081, 0.7335, 0.9981], ["Ge", 0.2326, 0.5271, 0.0064], ["Ge", 0.5307, 0.2316, 0.9874], ["Ge", 0.7396, 0.0175, 0.0049], ["Ge", 0.4922, 0.7571, 0.9975], ["Ge", 0.7101, 0.5421, 0.9902], ["N", 0.0486, 0.6501, 0.8364], ["O", 0.0032, 0.3058, 0.8694], ["O", 0.653, 0.1315, 0.7404], ["In", 0.0839, 0.3321, 0.5145], ["O", 0.3703, 0.3712, 0.4281], ["In", 0.3163, 0.0875, 0.5049], ["O", 0.7885, 0.7431, 0.8863], ["O", 0.8032, 0.2518, 0.4725], ["O", 0.2576, 0.0314, 0.9517], ["In", 0.4219, 0.6083, 0.846], ["In", 0.6129, 0.4963, 0.621], ["O", 0.8563, 0.1233, 0.7064], ["N", 0.1421, 0.1139, 0.856], ["In", 0.8642, 0.4994, 0.6634], ["O", 0.5483, 0.1333, 0.6649], ["In", 0.8244, 0.9247, 0.7034], ["O", 0.6116, 0.613, 0.841], ["N", 0.2378, 0.2432, 0.4781], ["O", 0.0589, 0.9742, 0.4738], ["O", 0.4383, 0.9877, 0.468], ["O", 0.1196, 0.6339, 0.4415], ["O", 0.2877, 0.2329, 0.7898], ["O", 0.9742, 0.1916, 0.5214], ["Si", 0.7909, 0.1809, 0.7458], ["O", 0.9657, 0.7802, 0.9512], ["O", 0.8889, 0.6643, 0.7718], ["N", 0.6522, 0.1301, 0.9771], ["O", 0.4702, 0.5273, 0.8981], ["Si", 0.8366, 0.1789, 0.5132], ["In", 0.6474, 0.6157, 0.9054], ["In", 0.2974, 0.8759, 0.91], ["O", 0.4281, 0.1276, 0.7302], ["O", 0.8627, 0.86, 0.4428], ["Si", 0.2992, 0.7748, 0.5159], ["N", 0.2903, 0.6156, 0.7989], ["In", 0.9973, 0.1992, 0.6756], ["In", 0.4439, 0.2509, 0.5865], ["N", 0.2292, 0.4665, 0.955], ["N", 0.1596, 0.9386, 0.7859], ["O", 0.9263, 0.0243, 0.8625], ["O", 0.9943, 0.3782, 0.9657], ["N", 0.6677, 0.6438, 0.5894], ["In", 0.4076, 0.5355, 0.7557], ["N", 0.3146, 0.151, 0.6195], ["O", 0.9095, 0.7133, 0.5253], ["In", 0.0596, 0.4455, 0.6064], ["Si", 0.4566, 0.8984, 0.8436], ["O", 0.8766, 0.9639, 0.6441], ["N", 0.4824, 0.2715, 0.9378], ["N", 0.7474, 0.5031, 0.9402], ["N", 0.7262, 0.3255, 0.8599], ["Si", 0.3708, 0.7627, 0.6783], ["Si", 0.6581, 0.4094, 0.7229], ["O", 0.2416, 0.6958, 0.6804], ["Si", 0.9493, 0.5794, 0.8059], ["In", 0.7, 0.7487, 0.8117], ["O", 0.1167, 0.165, 0.9926], ["In", 0.28, 0.2369, 0.7264], ["In", 0.3289, 0.52, 0.6666], ["Si", 0.9315, 0.7229, 0.7297], ["O", 0.3904, 0.0001, 0.8703], ["N", 0.2458, 0.3543, 0.8578], ["N", 0.4102, 0.7027, 0.5429], ["In", 0.0965, 0.9294, 0.5313], ["O", 0.4342, 0.4203, 0.8096], ["N", 0.1198, 0.8682, 0.8799], ["O", 0.6096, 0.7861, 0.7596], ["O", 0.6502, 0.9323, 0.6911], ["In", 0.1944, 0.7811, 0.822], ["O", 0.4221, 0.3907, 0.5478], ["In", 0.6369, 0.6601, 0.7139], ["In", 0.167, 0.9361, 0.7205], ["O", 0.0018, 0.9048, 0.5813], ["Si", 0.138, 0.2523, 0.8744], ["Si", 0.0079, 0.9615, 0.6244], ["N", 0.6872, 0.7139, 0.4657], ["O", 0.7597, 0.243, 0.5487], ["O", 0.8045, 0.9889, 0.9552], ["In", 0.6925, 0.0408, 0.6374], ["Si", 0.7513, 0.1144, 0.9379], ["O", 0.0253, 0.6348, 0.7084], ["Si", 0.0616, 0.008, 0.8809], ["O", 0.1784, 0.0896, 0.5531], ["O", 0.0021, 0.457, 0.4694], ["O", 0.4674, 0.1396, 0.5364], ["In", 0.8617, 0.2033, 0.8428], ["N", 0.6164, 0.1161, 0.4468], ["Si", 0.0804, 0.4946, 0.9529], ["In", 0.0936, 0.7029, 0.6448], ["O", 0.4336, 0.9492, 0.7977], ["N", 0.9572, 0.6043, 0.6229], ["N", 0.6911, 0.4935, 0.6819], ["In", 0.0945, 0.4672, 0.7233], ["In", 0.3564, 0.3928, 0.9207], ["O", 0.5485, 0.3209, 0.7116], ["In", 0.5792, 0.2364, 0.886], ["In", 0.8431, 0.6073, 0.572], ["In", 0.1686, 0.5031, 0.8292], ["O", 0.6894, 0.0798, 0.8946], ["O", 0.8115, 0.7252, 0.7024], ["O", 0.0134, 0.531, 0.9122], ["O", 0.0325, 0.4777, 0.7825], ["In", 0.7858, 0.8326, 0.5037], ["O", 0.8401, 0.5264, 0.8293], ["O", 0.788, 0.0414, 0.5119], ["N", 0.3675, 0.782, 0.858], ["N", 0.6125, 0.5067, 0.7586], ["O", 0.0666, 0.0999, 0.6238], ["O", 0.5965, 0.661, 0.9705], ["O", 0.4105, 0.7942, 0.6327], ["In", 0.5948, 0.0419, 0.5071], ["O", 0.8118, 0.4117, 0.6048], ["O", 0.1429, 0.2938, 0.5847], ["N", 0.869, 0.1377, 0.7855], ["O", 0.1614, 0.7418, 0.5283], ["O", 0.0436, 0.0542, 0.9268], ["O", 0.4435, 0.2154, 0.8458], ["N", 0.976, 0.8678, 0.7334], ["In", 0.3585, 0.3941, 0.4917], ["N", 0.4523, 0.6497, 0.7004], ["In", 0.6748, 0.4482, 0.8155], ["In", 0.5055, 0.9277, 0.7395], ["O", 0.1796, 0.24, 0.9216], ["In", 0.9654, 0.9717, 0.7904], ["N", 0.3366, 0.7397, 0.4682], ["O", 0.2878, 0.915, 0.5256], ["O", 0.4326, 0.4693, 0.6209], ["In", 0.5462, 0.7862, 0.5822], ["O", 0.6184, 0.8677, 0.5284], ["O", 0.4937, 0.512, 0.4685], ["Si", 0.5473, 0.1781, 0.7104], ["N", 0.3853, 0.8472, 0.9687], ["N", 0.0138, 0.3825, 0.6725], ["O", 0.1415, 0.1263, 0.71], ["O", 0.5955, 0.8705, 0.8502], ["O", 0.8395, 0.2201, 0.9306], ["O", 0.7993, 0.185, 0.6251], ["N", 0.3563, 0.9031, 0.6996], ["In", 0.9823, 0.7169, 0.894], ["In", 0.864, 0.3922, 0.9103], ["O", 0.21, 0.5558, 0.6159], ["O", 0.6109, 0.3107, 0.6036], ["O", 0.5593, 0.9638, 0.6055], ["In", 0.408, 0.0003, 0.6421], ["In", 0.3378, 0.544, 0.5687], ["Si", 0.7506, 0.2845, 0.5947], ["In", 0.7668, 0.9214, 0.8748], ["Si", 0.1816, 0.1584, 0.5952], ["In", 0.2785, 0.0581, 0.8177], ["O", 0.2143, 0.4842, 0.5192], ["O", 0.7692, 0.3252, 0.7394], ["O", 0.8237, 0.8759, 0.8157], ["O", 0.0975, 0.888, 0.6538], ["In", 0.0595, 0.6026, 0.5072], ["N", 0.2783, 0.4242, 0.7191], ["Si", 0.359, 0.3081, 0.8246], ["N", 0.0921, 0.5983, 0.9902], ["In", 0.5169, 0.6947, 0.4858], ["Si", 0.1478, 0.1245, 0.9484], ["O", 0.9894, 0.4778, 0.549]]}, "definitions": "The barrier for holes is the channel's valence edge less the insulator's, and that for electrons is the insulator's conduction edge less the channel's. By our own rule, the glass's valence edge passes over one filled level for every 20 anions, which in oxides usually puts it 0.2 to 0.7 eV under the highest, and with nitrogen can put it further. Its conduction edge passes over up to as many empty levels that are spread over fewer than ten atoms.", "notes_on_the_results": {"why_null": "Most of this design's stacks have no gap, so charge can cross their interfaces and pin the line-up. The mean barriers are left null, as are those of each stack with no gap."}, "run_times": ["r²SCAN and HSE06 on the channel's crystal in our DFT code (8 atoms): 44 s on 16 vCPUs (Intel Xeon).", "melt, quench and vibrations of the glass with PET-MAD, 6 runs (122 atoms): 1,439 to 3,955 s each on 4 vCPUs (AMD EPYC, Intel Xeon).", "r²SCAN relaxation of the glass in our DFT code, 6 runs (122 atoms): 338 to 1,231 s each on 16 vCPUs (Intel Xeon).", "levels of the glass in our DFT code, once with HSE06 and twice with dielectric-dependent PBE0, 5 runs (122 atoms): 363 to 895 s each on 16 vCPUs (AMD EPYC, Intel Xeon).", "melt and quench of the insulator on the channel with PET-MAD, 10 runs (248 atoms): 619 to 1,505 s each on 16 vCPUs (AMD EPYC, Intel Xeon).", "r²SCAN relaxation of the stack in our DFT code, 10 runs (248 atoms): 288 to 809 s each on 16 vCPUs (AMD EPYC, Intel Xeon)."]}